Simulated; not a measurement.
{"formula": "YTi0.125Al0.875O3", "space_group": "Pnma", "property": "random alloy", "of": {"alloy": "YTi1-xAlxO3", "x": 0.875}, "method": {"name": "r²SCAN+U (U = 1.4 eV on Ti) on a special quasirandom cell of 80 atoms, at 0 K and without the entropy of mixing; the gap is HSE06's without spin–orbit coupling, from that cell's highest filled level to its lowest empty one", "program": "The DFT code, and icet 4.0 for the arrangement", "known_error": "In our tests on seven magnetic oxides of Ti or V, HSE06's gap was 0.9 to 2.2 eV wider than the measured one."}, "notes": ["The gap is that of one small arrangement, whose outermost levels may lie on a few atoms, so it can differ in a larger cell.", "In our tests two codes' mixing energies differed by up to 1.3 meV per atom, which here would be 0.06 eV in the interaction parameter.", "HSE06 can hold up the moments of an open d shell, and open a false gap in a compound that is really a metal, or make a real gap far too wide.", "r²SCAN+U can choose the wrong magnetic order for an end member, or give one to a crystal that really has none.", "The cell holds only 2 Ti atoms, so it is a rough stand-in for a random alloy.", "The distances are means over each shared site's 6 nearest atoms.", "Our list of phases has no other structure of this formula, so none was compared."], "caution": "Some of these results are doubtful; see the notes after them.", "structure": {"cell": {"a": 5.389, "b": 7.406, "c": 5.202}, "sites": [["Y", "4c", 0.0579, 0.25, 0.4863], [{"Ti": 0.125, "Al": 0.875}, "4a", 0, 0, 0], ["O", "4c", 0.4756, 0.25, 0.5895], ["O", "8d", 0.203, 0.5465, 0.7032]], "relaxed_in": "r²SCAN+U", "starting_structure": "one between the relaxed YTiO3 and YAlO3, both begun in the structure of YTiO3, which is a measured one from the Crystallography Open Database"}, "values": {"band_gap_eV": 2.64, "mixing_energy_meV_per_atom": 9.4, "interaction_parameter_eV_per_shared_site": 0.43, "formation_energy_eV_per_atom": -3.701, "net_spin_moment_μB_per_atom": 0.03, "mean_sizes_of_spin_moments_in_atomic_spheres_μB": {"Ti": 0.66}, "density_g_per_cm3": 5.33, "volume_Å3_per_atom": 10.38, "volume_above_vegards_law_percent": 0.3, "mean_nearest_neighbour_distances_Å": {"Ti–O": 2.01, "Al–O": 1.92}}, "ground_state": {"method": "r²SCAN+U", "program": "dft", "energy_above_hull_meV_per_atom": 9}, "notes_on_the_results": {"notes": ["The cell's spins were started in the ferromagnetic order that was found for YTiO3, with its ions' orbitals filled as in the end members. No other start was tried, so a lower state may exist, and a real alloy's spins may be disordered. The mixing energy is taken from each end member's own lowest state, which for YAlO3 has no moments.", "A U can give moments to a compound with one d electron that really has none, as it does the metal SrVO₃, and VO₂, whose ions really pair. An end member here has similarly small moments, so the alloy's values may share that doubt.", "The structure is the supercell's average, in YTiO3's symmetry, and the atoms lie up to 0.11 Å from its sites. A learned potential took the relaxation's first steps, and DFT finished it.", "The formation energy is relative to hcp Y (ferromagnetic in r²SCAN, unlike the real metal; the moments lower it by about 40 meV per atom), fcc Al, Ti's fitted energy and O₂'s fitted energy."]}, "run_times": {"this_property": ["r²SCAN+U single point, 14 runs (spin-polarised): from 8 s (20 atoms, 36 k-points) to 3.8 min (80 atoms, 48 k-points) on 16 vCPUs, summing to 8.1 min.", "r²SCAN+U single point, 18 runs: from 7 s (20 atoms, 24 k-points, spin-polarised, light settings) to 7.1 min (40 atoms, 100 k-points, spin-polarised) on 4 vCPUs, summing to 15 min.", "r²SCAN+U search for the lowest filling of the orbitals, 2 runs (20 atoms, 18 k-points, spin-polarised, light settings): 13 to 68 s each on 4 vCPUs (Intel Xeon 6975P-C).", "r²SCAN+U relaxation (20 atoms, 90 k-points, spin-polarised, 8 steps): 5 s on one H100 GPU.", "r²SCAN+U relaxation (80 atoms, 3×3×3 k-mesh, spin-polarised, 6 steps): 5.0 min on 16 vCPUs (AMD EPYC).", "r²SCAN+U single point with band energies, 2 runs (20 atoms, 200 k-points, spin-polarised): 33 s (bands at 15 k-points) and 73 s (bands at 72 k-points) on 4 vCPUs.", "r²SCAN+U single point with band energies, 3 runs (spin-polarised): from 16 s (20 atoms, 200 k-points, bands at 10 k-points) to 5.1 min (80 atoms, 48 k-points, bands at 29 k-points) on 16 vCPUs, summing to 10 min.", "The learned potential PET-MAD, first guess at the structure, which DFT may not use (20 atoms): 10 s on 4 vCPUs (Intel Xeon).", "r²SCAN single point, 3 runs (20 atoms): from 13 s (54 k-points, spin-polarised) to 24 s (200 k-points) on 4 vCPUs (AMD EPYC), summing to 58 s.", "r²SCAN relaxation (20 atoms, 54 k-points, 5 steps): 8 s on 16 vCPUs (AMD EPYC).", "r²SCAN relaxation (20 atoms, 36 k-points, 6 steps): 12 s on 4 vCPUs (AMD EPYC).", "r²SCAN single point with band energies, 2 runs (20 atoms, 200 k-points): 8 s (bands at 12 k-points) and 12 s (bands at 80 k-points) on 16 vCPUs (AMD EPYC).", "The learned potential PET-OMat, relaxations of the shaken end members, with the choice of their supercell (80 atoms): 25 s on 4 vCPUs (Intel Xeon).", "icet and the learned potential PET-OMat, search for a special quasirandom structure, and its relaxation to start DFT from (80 atoms): 28 s on 4 vCPUs (Intel Xeon).", "HSE06 single point (80 atoms, 8 k-points, spin-polarised): 3.2 min on 32 vCPUs (AMD EPYC).", "Together these used 9.3 vCPU-hours and 5 s of an H100.", "Its runs, timed or not, include those on its pure end members."]}}